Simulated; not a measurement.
{"material": "ZrO2 with C on 3.12% of the anion sites and compensating vacancies on 3.12% of the O sites, stress-free", "series": ["Fluorite oxides with 2 C on anion sites and 2 anion vacancies, in a cell of 32 formula units, stress-free: the host changes", "ZrO2 with n C on anion sites and n anion vacancies, in a cell of 32 formula units, stress-free: the number n changes"], "method": "Plane-wave PAW DFT in our DFT code, with static nuclei, in a neutral periodic cell of 32 formula units, Zr32C2O60. Structures were searched with the learned potential PET-MAD, which also proposed the steps, and relaxed on r²SCAN+rVV10's forces at the k-point (¼, ¼, ¼). Values in r²SCAN, PBEsol and LDA are each relaxed again in that functional, on its own lattice, and HSE06's are single points on the r²SCAN+rVV10 structures. Energies, gaps and charges are taken on four k-points that include Γ, after a search for lower electronic states, which also tries spin in the main method, and in the others if the gap is narrow. A gap is between the last filled and the first empty level there, a defect's included. The smooth cutoff is centred at 570 eV, or 510 eV in HSE06. The cell's edges are free and its angles held, but for the monoclinic phase's own. The polar phase's long axis is a, its polar and spacer layers alternate along b, and its polar axis is c. Space groups are those of the pure oxides. Each phase was tested for a plateau by relaxing its atoms further, towards 0.001 eV/Å, and then its cell if they moved, and any fall of over 0.5 meV per formula unit was kept. Coordinations are Hoppe's effective ones, with their weighted bond lengths. PET-MAD tried each compensating vacancy or guest anion on each site in turn, separately in each stress-free phase. With several such vacancies that reaches only a few of their arrangements, so a phase's lowest one may lie several to tens of meV per formula unit under the one that is given. The search for the tetragonal phase leans against forms in which Hf and Zr lose their eighth bond, and of two searches for a sevenfold phase, one that keeps it whole is preferred to one that half collapses. Two cells' levels are lined up by the mean electrostatic potential at their O atoms. There is no vibrational, surface or interface energy.", "known_errors": ["The checks against measurements give mean differences, for r²SCAN+rVV10 unless another method is named. Our marks were set beforehand. A value's is in brackets, and changes between compositions or stresses have to be within 50% of their size, with 80% going the right way.", "The polar phase's lattice constants, against measured ones of HfO2 with Ce, Y or Zr and of ZrO2: 0.6% off on 16 values (mark 1%). This met our marks.", "The HSE06 gap, against a film of Hf0.5Zr0.5O2: 6% too high on 1 value (mark 10%). This met our marks.", "The tetragonal phase's energy over the monoclinic's at 0 K, against the heats of that change in hot HfO2 and ZrO2: 28% too high on 2 values (mark 30%); the change is 98% off. This missed our marks.", "Whether the dopants with which one lab found a high remanent polarisation (Y, La, Sr, Ba, Nd, Sm and Er) favour polar over monoclinic HfO2, at 6.25%, more than those with a low one (Al, Ga, In, Mg, Co and Ni): 42 of 42 pairs go the right way. This met our marks. The order within either group wasn't tested.", "Which way HfO2's phases move with more Y, Sr, Ba, Mg or Ce, against experiment: 5 of 6 go the right way. This met our marks. The wrong one is Mg's.", "Other dopants weren't checked, nor the effects of vacancies or strain.", "VASP's r²SCAN+rVV10 differs by 6% on 23 energies (of 36 meV per formula unit on average).", "In undoped crystals, on 33 energies (of 47 meV per formula unit on average), the differences from the RPA are 6% for r²SCAN+rVV10, 33% for r²SCAN, 13% for PBEsol, 35% for LDA and 50% for HSE06.", "A doped cell's stress-free phases are searched twice, the second time harder. So a lower form may remain.", "Another quasi-random arrangement of the dopants changed 84 energies between phases by 24% on average, and 28 meV per formula unit at most."], "energy_over_the_polar_phase_meV_per_formula_unit": {"monoclinic (P2₁/c)": {"r²SCAN+rVV10": -24.0, "r²SCAN": -41.8, "PBEsol": -43.8, "LDA": -28.1, "HSE06": -56.5, "methods_agree_on_the_sign": "yes"}, "antipolar orthorhombic (Pbca)": {"r²SCAN+rVV10": -5.9, "r²SCAN": -3.4, "PBEsol": -4.5, "LDA": -5.3, "HSE06": -1.7, "methods_agree_on_the_sign": "too close to tell"}, "tetragonal (P4₂/nmc)": {"r²SCAN+rVV10": -9.9, "r²SCAN": -3.5, "PBEsol": -9.2, "LDA": -26.8, "HSE06": -2.7, "methods_agree_on_the_sign": "yes"}}, "lowest_of_these": {"r²SCAN+rVV10": "monoclinic", "r²SCAN": "monoclinic", "PBEsol": "monoclinic", "LDA": "monoclinic or tetragonal (within 2 meV)", "HSE06": "monoclinic"}, "changes": {"from": "ZrO2, stress-free", "the monoclinic (P2₁/c) phase's energy over the polar phase's, in meV per formula unit": {"r²SCAN+rVV10": 10.2, "r²SCAN": 8.6, "PBEsol": 8.9, "LDA": 11.4, "HSE06": 6.2, "methods_agree_on_the_sign": "yes"}, "the antipolar orthorhombic (Pbca) phase's energy over the polar phase's, in meV per formula unit": {"r²SCAN+rVV10": 7.9, "r²SCAN": 6.6, "PBEsol": 6.7, "LDA": 7.9, "HSE06": 5.7, "methods_agree_on_the_sign": "yes"}, "the tetragonal (P4₂/nmc) phase's energy over the polar phase's, in meV per formula unit": {"r²SCAN+rVV10": -36.7, "r²SCAN": -33.9, "PBEsol": -35.2, "LDA": -36.9, "HSE06": -34.4, "methods_agree_on_the_sign": "yes"}, "the polar phase's gap, in eV": {"r²SCAN+rVV10": -1.89, "r²SCAN": -1.85, "PBEsol": -1.67, "LDA": -1.74, "HSE06": -2.26, "methods_agree_on_the_sign": "yes"}, "the polar phase's last filled and first empty levels, in eV": {"HSE06": [1.81, -0.45]}}, "phases": {"polar orthorhombic (Pca2₁)": {"search": "PET-MAD relaxed 275 starts, of which 250 kept this phase, and r²SCAN+rVV10 refined 10.", "r²SCAN+rVV10": {"a_b_c_A": [5.244, 5.088, 5.106], "volume_per_cation_site_A3": 34.06, "by_element": {"Zr": {"coordination": 6.5, "bond_A": 2.148, "bader_charge_e": 2.65}, "O": {"coordination": 3.4, "bond_A": 2.147, "bader_charge_e": -1.35}, "C": {"coordination": 3.9, "bond_A": 2.175, "bader_charge_e": -1.92}}, "mean_anion_shifts_from_fluorite_A": {"tetragonal_along_a": 0.315, "polar_along_c": 0.24, "antipolar_along_c": 0.225}, "rms_shift_from_the_pure_phase_A": 0.16}, "r²SCAN": {"a_b_c_A": [5.26, 5.098, 5.119]}, "PBEsol": {"a_b_c_A": [5.229, 5.076, 5.093]}, "LDA": {"a_b_c_A": [5.183, 5.042, 5.055]}, "gap_eV": {"r²SCAN+rVV10": 2.51, "r²SCAN": 2.55, "PBEsol": 2.2, "LDA": 2.16, "HSE06": 3.26}, "lowest_sites_found": [{"what": "anion vacancy", "bonded_sites": ["Zr", "Zr", "Zr"], "nearest_vacancy_A": 3.0}, {"what": "C", "bonded_sites": ["Zr", "Zr", "Zr"], "nearest_vacancy_A": 2.7}, {"what": "C", "bonded_sites": ["Zr", "Zr", "Zr", "Zr"], "nearest_vacancy_A": 2.5}, {"what": "anion vacancy", "bonded_sites": ["Zr", "Zr", "Zr"], "nearest_vacancy_A": 3.0}]}, "monoclinic (P2₁/c)": {"search": "PET-MAD relaxed 251 starts, of which 251 kept this phase, and r²SCAN+rVV10 refined 11.", "r²SCAN+rVV10": {"a_b_c_A": [5.339, 5.16, 5.215], "angles_deg": [90.0, 90.0, 99.6], "volume_per_cation_site_A3": 35.42, "by_element": {"Zr": {"coordination": 6.5, "bond_A": 2.143, "bader_charge_e": 2.64}, "O": {"coordination": 3.4, "bond_A": 2.143, "bader_charge_e": -1.34}, "C": {"coordination": 3.9, "bond_A": 2.156, "bader_charge_e": -1.91}}}, "r²SCAN": {"a_b_c_A": [5.355, 5.175, 5.222], "angles_deg": [90.0, 90.0, 99.7]}, "PBEsol": {"a_b_c_A": [5.324, 5.152, 5.205], "angles_deg": [90.0, 90.0, 99.9]}, "LDA": {"a_b_c_A": [5.281, 5.113, 5.168], "angles_deg": [90.0, 90.0, 99.9]}, "gap_eV": {"r²SCAN+rVV10": 2.66, "r²SCAN": 2.68, "PBEsol": 2.32, "LDA": 2.26, "HSE06": 3.42}, "last_filled_and_first_empty_levels'_shifts_from_the_polar_phase_eV": {"HSE06": [-0.14, 0.01]}, "lowest_sites_found": [{"what": "C", "bonded_sites": ["Zr", "Zr", "Zr", "Zr"], "nearest_vacancy_A": 2.5}, {"what": "anion vacancy", "bonded_sites": ["Zr", "Zr", "Zr"], "nearest_vacancy_A": 6.2}, {"what": "anion vacancy", "bonded_sites": ["Zr", "Zr", "Zr"], "nearest_vacancy_A": 6.2}, {"what": "C", "bonded_sites": ["Zr", "Zr", "Zr", "Zr"], "nearest_vacancy_A": 2.5}]}, "antipolar orthorhombic (Pbca)": {"search": "PET-MAD relaxed 251 starts, of which 251 kept this phase, and r²SCAN+rVV10 refined 16.", "r²SCAN+rVV10": {"a_b_c_A": [5.237, 5.065, 5.11], "volume_per_cation_site_A3": 33.89, "by_element": {"Zr": {"coordination": 6.6, "bond_A": 2.152, "bader_charge_e": 2.65}, "O": {"coordination": 3.4, "bond_A": 2.149, "bader_charge_e": -1.35}, "C": {"coordination": 3.9, "bond_A": 2.176, "bader_charge_e": -1.92}}}, "r²SCAN": {"a_b_c_A": [5.247, 5.077, 5.123]}, "PBEsol": {"a_b_c_A": [5.223, 5.054, 5.097]}, "LDA": {"a_b_c_A": [5.184, 5.02, 5.058]}, "gap_eV": {"r²SCAN+rVV10": 2.5, "r²SCAN": 2.54, "PBEsol": 2.18, "LDA": 2.14, "HSE06": 3.23}, "last_filled_and_first_empty_levels'_shifts_from_the_polar_phase_eV": {"HSE06": [0.02, -0.01]}, "lowest_sites_found": [{"what": "C", "bonded_sites": ["Zr", "Zr", "Zr"], "nearest_vacancy_A": 2.7}, {"what": "anion vacancy", "bonded_sites": ["Zr", "Zr", "Zr"], "nearest_vacancy_A": 3.0}, {"what": "C", "bonded_sites": ["Zr", "Zr", "Zr", "Zr"], "nearest_vacancy_A": 2.5}, {"what": "anion vacancy", "bonded_sites": ["Zr", "Zr", "Zr"], "nearest_vacancy_A": 3.0}]}, "tetragonal (P4₂/nmc)": {"search": "PET-MAD relaxed 251 starts, of which 251 kept this phase, and r²SCAN+rVV10 refined 10.", "r²SCAN+rVV10": {"a_b_c_A": [5.157, 5.102, 5.095], "volume_per_cation_site_A3": 33.52, "by_element": {"Zr": {"coordination": 6.7, "bond_A": 2.165, "bader_charge_e": 2.66}, "O": {"coordination": 3.5, "bond_A": 2.164, "bader_charge_e": -1.35}, "C": {"coordination": 4.0, "bond_A": 2.167, "bader_charge_e": -1.95}}, "rms_shift_from_the_pure_phase_A": 0.15, "share_of_Hf_and_Zr_with_eight_bonds_of_those_that_vacancies_allow": 1}, "r²SCAN": {"a_b_c_A": [5.179, 5.113, 5.107]}, "PBEsol": {"a_b_c_A": [5.137, 5.088, 5.082]}, "LDA": {"a_b_c_A": [5.079, 5.05, 5.043]}, "gap_eV": {"r²SCAN+rVV10": 2.94, "r²SCAN": 2.97, "PBEsol": 2.52, "LDA": 2.44, "HSE06": 3.78}, "last_filled_and_first_empty_levels'_shifts_from_the_polar_phase_eV": {"HSE06": [-0.09, 0.44]}, "lowest_sites_found": [{"what": "anion vacancy", "bonded_sites": ["Zr", "Zr", "Zr", "Zr"], "nearest_vacancy_A": 5.7}, {"what": "C", "bonded_sites": ["Zr", "Zr", "Zr", "Zr"], "nearest_vacancy_A": 2.6}, {"what": "anion vacancy", "bonded_sites": ["Zr", "Zr", "Zr", "Zr"], "nearest_vacancy_A": 5.7}, {"what": "C", "bonded_sites": ["Zr", "Zr", "Zr", "Zr"], "nearest_vacancy_A": 2.6}]}, "non-polar orthorhombic (Pbcn)": {"search": "PET-MAD relaxed 627 starts, of which 0 kept this phase, and r²SCAN+rVV10 refined 2.", "not_found": "In r²SCAN+rVV10 it relaxed to a structure nearer to the tetragonal phase. It ended 0.27 Å rms from the pure tetragonal phase, with 1 atom over 0.7 Å from its sites, and 15% of the way to the antipolar phase. That end lies at +44.4 meV per formula unit from the polar phase."}}, "r²SCAN+rVV10_structure_of_the_polar_phase": {"cell_A": [[10.489, 0.0, 0.0], [0.0, 10.175, 0.0], [0.0, 0.0, 10.213]], "fractional_positions": {"Zr": "0.0143 0.0068 0.9970; 0.0098 0.0063 0.4958; 0.9847 0.2463 0.2548; 0.9855 0.2420 0.7497; 0.0164 0.5060 0.0023; 0.0072 0.5178 0.5071; 0.9812 0.7412 0.2504; 0.0023 0.7360 0.7576; 0.2344 0.0061 0.2489; 0.2325 0.0087 0.7480; 0.2663 0.2405 0.0034; 0.2588 0.2436 0.4976; 0.2330 0.5068 0.2503; 0.2403 0.5055 0.7512; 0.2700 0.7377 0.9957; 0.2673 0.7409 0.4965; 0.5126 0.0036 0.0021; 0.5038 0.0030 0.5158; 0.4861 0.2386 0.2554; 0.4818 0.2458 0.7515; 0.5174 0.5081 0.9964; 0.5117 0.5037 0.4996; 0.4840 0.7403 0.2445; 0.5009 0.7460 0.7369; 0.7442 0.0137 0.2385; 0.7269 0.0228 0.7528; 0.7668 0.2463 0.0003; 0.7622 0.2421 0.5021; 0.7334 0.5088 0.2470; 0.7421 0.5109 0.7483; 0.7662 0.7419 0.9942; 0.7559 0.7321 0.5081", "O": "0.1361 0.1407 0.1259; 0.1096 0.1406 0.3758; 0.1301 0.1424 0.6250; 0.1155 0.1394 0.8753; 0.0674 0.4088 0.1796; 0.1817 0.4096 0.4266; 0.0675 0.4094 0.6826; 0.1847 0.4046 0.9306; 0.1355 0.6444 0.1276; 0.1115 0.6478 0.3794; 0.1468 0.6422 0.6292; 0.1233 0.6351 0.8803; 0.0671 0.9056 0.1712; 0.1714 0.9023 0.4205; 0.0650 0.9046 0.6666; 0.1754 0.8975 0.9148; 0.3888 0.1070 0.1292; 0.3547 0.1095 0.3757; 0.3795 0.1098 0.6296; 0.3619 0.1030 0.8788; 0.3182 0.3390 0.1828; 0.4335 0.3334 0.4316; 0.3165 0.3419 0.6753; 0.4327 0.3402 0.9301; 0.3842 0.6051 0.1230; 0.3640 0.6060 0.3736; 0.3878 0.6115 0.6223; 0.3715 0.6038 0.8735; 0.3223 0.8462 0.1645; 0.4297 0.8462 0.4113; 0.3379 0.8574 0.6603; 0.4334 0.8422 0.9172; 0.6384 0.1446 0.1276; 0.6144 0.1085 0.3792; 0.6244 0.1518 0.6297; 0.6123 0.1430 0.8780; 0.5652 0.4063 0.1772; 0.6763 0.3987 0.4194; 0.5665 0.4048 0.6791; 0.6844 0.4101 0.9312; 0.6348 0.6424 0.1218; 0.6128 0.6423 0.3735; 0.6292 0.6210 0.6215; 0.6222 0.6457 0.8710; 0.5760 0.9054 0.1805; 0.6778 0.9104 0.9256; 0.8875 0.1090 0.1264; 0.8598 0.1145 0.3739; 0.8785 0.0977 0.6269; 0.8671 0.1115 0.8791; 0.8195 0.3439 0.1768; 0.9304 0.3428 0.4333; 0.8175 0.3363 0.6789; 0.9351 0.3408 0.9284; 0.8854 0.6104 0.1263; 0.8642 0.6045 0.3701; 0.8731 0.6031 0.8853; 0.8208 0.8461 0.1645; 0.8944 0.8616 0.4145; 0.9204 0.8520 0.9067", "C": "0.6336 0.8805 0.6282; 0.8802 0.6345 0.6312"}}, "run_times": ["one phase's search with PET-MAD, and its r²SCAN+rVV10 relaxations in our DFT code, 10 runs (94 atoms): 1,004 to 8,895 s each on 8 vCPUs (AMD EPYC, AMD EPYC 9755, Intel Xeon, Intel Xeon 6975P-C).", "tighter r²SCAN+rVV10 relaxations of the phases in our DFT code, 4 runs (94 atoms): 45 to 70 s each on 8 vCPUs (AMD EPYC 9755).", "r²SCAN+rVV10 single points in our DFT code, with a search for lower electronic states and Bader charges (94 atoms): 1,321 s on 8 vCPUs (AMD EPYC 9755).", "the phases, bands and saddle relaxed again in r²SCAN, in our DFT code, with steps from PET-MAD (94 atoms): 532 s on 8 vCPUs (AMD EPYC 9755).", "tighter r²SCAN relaxations of the phases in our DFT code (94 atoms): 204 s on 8 vCPUs (AMD EPYC 9755).", "r²SCAN single points in our DFT code, with a search for lower electronic states (94 atoms): 382 s on 8 vCPUs (AMD EPYC 9755).", "the phases, bands and saddle relaxed again in PBEsol, in our DFT code, with steps from PET-MAD (94 atoms): 429 s on 8 vCPUs (AMD EPYC 9755).", "tighter PBEsol relaxations of the phases in our DFT code (94 atoms): 195 s on 8 vCPUs (AMD EPYC 9755).", "PBEsol single points in our DFT code, with a search for lower electronic states (94 atoms): 155 s on 8 vCPUs (AMD EPYC 9755).", "the phases, bands and saddle relaxed again in LDA, in our DFT code, with steps from PET-MAD (94 atoms): 544 s on 8 vCPUs (AMD EPYC 9755).", "tighter LDA relaxations of the phases in our DFT code (94 atoms): 107 s on 8 vCPUs (AMD EPYC 9755).", "LDA single points in our DFT code, with a search for lower electronic states (94 atoms): 150 s on 8 vCPUs (AMD EPYC 9755).", "HSE06 single points in our DFT code, with a search for lower electronic states, 2 runs (94 atoms): 12 to 50 s each on one H100."]}